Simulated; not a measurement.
{"formula": "Y5Rh2In4", "space_group": "Pbam", "property": "relaxed structure and formation energy", "method": {"name": "r²SCAN", "program": "dft", "known_error": "On alloys and other crystals with few anions or none in our tests, it missed measured formation enthalpies by 0.05 eV per atom and volumes by 1.5% on average. Its competing phases and elements may have used one too. Put on one zero, their energies agreed within 0.13 meV per atom in nine of ten, but about one magnetic run in fifty ended in another state."}, "notes": ["A learned potential took the relaxation's first steps, and DFT finished it. No distortion of lower symmetry was looked for, except any that an order of spins or orbitals brings, so the crystal may be unstable against one.", "The hull is built from a list of measured and predicted phases of these elements, in the same method. Most of those were relaxed by a learned potential and then loosely by DFT, which in a few left the potential's cell as it was.", "In our tests the cohesive energies of 22 transition metals missed by 0.4 eV per atom on average, and a compound carries its elements' errors in proportion.", "The states at the Fermi level are averaged over about 0.1 eV.", "A label such as Y1 counts that element's sites, in the structure's order.", "The formation energy is relative to hcp Y (ferromagnetic in r²SCAN, unlike the real metal; the moments lower it by about 40 meV per atom), fcc Rh and tetragonal In.", "Our list of phases has no other structure of this formula, so none was compared."], "values": {"formation_energy_eV_per_atom": -0.787, "energy_above_hull_meV_per_atom": 0, "cohesive_energy_eV_per_atom": 4.52, "band_gap_eV": 0.0, "states_at_fermi_level_per_eV_per_atom": 0.52, "unenhanced_sommerfeld_coefficient_mJ_per_K2_per_mol_of_atoms": 1.22, "density_g_per_cm3": 6.97, "volume_Å3_per_atom": 24.03, "magnetic_order": "none", "dimensions_of_bonding": 3, "is_polar": false, "nearest_neighbours_Å": {"Y–Rh": 2.77, "Rh–In": 2.9, "Y–In": 3.19}, "neighbours": {"Y1": "8 In (4 at 3.22 and 4 at 3.33 Å) and 4 Y (2 at 3.47 and 2 at 3.63 Å) [cuboctahedron]", "Y2": "2 Rh at 2.77 Å (82° apart), 6 In (2 at 3.19, 2 at 3.30 and 2 at 3.46 Å) and 5 Y (1 at 3.47, 3 at 3.63 and 1 at 3.69 Å)", "Y3": "4 Rh (2 at 2.89 and 2 at 2.98 Å), 6 In (2 at 3.30, 2 at 3.33 and 2 at 3.37 Å) and 3 Y at 3.63 Å", "Rh": "6 Y (2 at 2.77, 2 at 2.89 and 2 at 2.98 Å) and 3 In (1 at 2.90, 1 at 2.93 and 1 at 3.38 Å)", "In1": "2 Rh at 2.90 and 3.38 Å, 3 In (1 at 3.27 and 2 at 3.63 Å) and 8 Y (4 at 3.30, 2 at 3.33 and 2 at 3.37 Å)", "In2": "1 Rh at 2.93 Å, 8 Y at 3.19 to 3.46 Å and 3 In (1 at 3.27 and 2 at 3.63 Å) [distorted anticuboctahedron]"}, "shortest_distances_of_other_pairs_Å": {"Rh–Rh": 3.63}, "lowest_mixture_of_other_formulas": [{"formula": "Y11Rh4In9", "space_group": "Cmmm", "share_of_atoms": 0.935, "formation_energy_eV_per_atom": -0.78, "structure_is_from": "Alexandria"}, {"formula": "YRhIn", "space_group": "P-62m", "share_of_atoms": 0.039, "formation_energy_eV_per_atom": -0.833, "structure_is_from": "the Materials Project"}, {"formula": "YRh", "space_group": "Pm-3m", "share_of_atoms": 0.026, "formation_energy_eV_per_atom": -0.874, "structure_is_from": "the Materials Project"}], "energy_above_that_mixture_meV_per_atom": -2}, "structure": {"cell": {"a": 8.023, "b": 18.176, "c": 3.626}, "sites": [["Y", "2a", 0, 0, 0], ["Y", "4g", 0.1157, 0.4124, 0], ["Y", "4g", 0.245, 0.2211, 0], ["Rh", "4h", 0.0196, 0.3052, 0.5], ["In", "4h", 0.0713, 0.8494, 0.5], ["In", "4h", 0.2082, 0.5691, 0.5]], "relaxed_in": "r²SCAN", "before_relaxation": {"source": "a calculated one from the Materials Cloud three-dimensional crystals database, as copied in the data set Massive Atomic Diversity", "space_group": "Pbam", "cell": {"a": 7.905, "b": 17.963, "c": 3.594}, "sites": [["Y", "2a", 0, 0, 0], ["Y", "4g", 0.1174, 0.4128, 0], ["Y", "4g", 0.2469, 0.2212, 0], ["Rh", "4h", 0.0228, 0.3052, 0.5], ["In", "4h", 0.0698, 0.8498, 0.5], ["In", "4h", 0.2082, 0.569, 0.5]]}}, "notes_on_the_results": {"notes": ["The relaxed crystal is itself among the listed phases, one built by analogy with a form of Sc₅Rh₂In₄.", "No lower state came from starting with parallel spins."]}, "run_times": {"relaxation_and_ground_state": ["The learned potential PET-MAD, first guess at the structure, which DFT may not use (22 atoms): 12 s on 4 vCPUs (AMD EPYC).", "r²SCAN single point, 2 runs (22 atoms): 14 s (64 k-points, light settings) and 23 s (20 k-points, spin-polarised) on 4 vCPUs (AMD EPYC).", "r²SCAN single point, 3 runs (22 atoms): from 17 s (180 k-points) to 20 s (64 k-points, spin-polarised, light settings) on 16 vCPUs (AMD EPYC), summing to 54 s.", "r²SCAN relaxation, 2 runs (22 atoms, 4 steps): 22 s (80 k-points) and 37 s (180 k-points) on 16 vCPUs (AMD EPYC).", "r²SCAN single point with band energies (22 atoms, 96 k-points, bands at 118 k-points): 29 s on 16 vCPUs (AMD EPYC).", "Together these used 41 vCPU-minutes."]}}